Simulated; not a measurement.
{"formula": "ZrP2O6F2", "space_group": "P-3m1", "property": "Seebeck coefficient against doping and temperature", "of": {"carriers": "electrons"}, "method": {"name": "Boltzmann equation at a constant relaxation time, on r²SCAN's bands with spin–orbit coupling and without rVV10", "program": "The DFT code and BoltzTraP2 26.3.1", "known_error": "In our only tests with gaps over 1 eV in r²SCAN, on three oxides and TiCoSb, whose gaps reach 2.2 eV, it fell short of all 14 measured coefficients, typically by a third."}, "notes": ["BoltzTraP2 interpolated the bands from 102 k-points that symmetry leaves distinct, and misses further points near the edges by about 1 meV.", "Each mass is that of one parabolic band with as many electrons and the same conductivity or Seebeck coefficient.", "While one sign of carrier conducts, the coefficient depends on how the relaxation time changes with energy, and not on its length. The second set of values has scattering in proportion to the density of states, which in doped crystals missed measurements by more, nearly always falling short, and sometimes had the wrong sign.", "The highest power factor is sought among the dopings of 10¹⁷ to 10²¹ per cm³ that give the coefficient the carriers' own sign, and leave the Fermi level within 0.5 eV of the gap.", "Doping only moves the Fermi level in the static crystal's bands, which is crude at 10²¹ per cm³. Phonon drag and polarons are left out, and whether the crystal can be so doped or so heated isn't calculated.", "The remaining notes are on the crystal's structure and ground state.", "The gap in r²SCAN+rVV10 is typically 20 to 30% too narrow, by our tests."], "caution": "Some of these results are doubtful; see the notes after them.", "values": {"net_doping_per_cm3": [1e+18, 1e+19, 1e+20, 1e+21], "seebeck_coefficient_microvolt_per_K": {"300 K": [-573, -376, -189, -40], "600 K": [-654, -456, -260, -85], "900 K": [-705, -507, -311, -134]}, "seebeck_coefficient_with_scattering_by_density_of_states_microvolt_per_K": {"300 K": [-513, -318, -144, -24], "600 K": [-610, -412, -220, -46], "900 K": [-656, -458, -262, -74]}, "seebeck_coefficient_by_axis_microvolt_per_K": {"a": {"300 K": [-575, -378, -191, -40], "600 K": [-655, -457, -261, -86], "900 K": [-706, -508, -312, -135]}, "c": {"300 K": [-522, -325, -132, -7], "600 K": [-590, -392, -196, -44], "900 K": [-645, -446, -251, -95]}}, "conductivity_over_relaxation_time_1e18_per_ohm_m_s": {"300 K": [0.023, 0.23, 2.2, 18], "600 K": [0.02, 0.2, 2.0, 16], "900 K": [0.017, 0.17, 1.7, 14]}, "conductivity_over_relaxation_time_by_axis_1e18_per_ohm_m_s": {"a": {"300 K": [0.033, 0.33, 3.2, 27], "600 K": [0.03, 0.3, 2.9, 24], "900 K": [0.026, 0.26, 2.5, 21]}, "c": {"300 K": [0.0023, 0.023, 0.19, 0.48], "600 K": [0.0013, 0.013, 0.11, 0.46], "900 K": [0.00083, 0.0082, 0.076, 0.42]}}, "fermi_level_above_the_conduction_band_bottom_eV": {"300 K": [-0.11, -0.04, 0.03, 0.19], "600 K": [-0.27, -0.15, -0.02, 0.17], "900 K": [-0.46, -0.28, -0.1, 0.13]}, "conductivity_mass_in_electron_masses": {"300 K": [1.2, 1.2, 1.3, 1.6], "600 K": [1.4, 1.4, 1.4, 1.7], "900 K": [1.6, 1.6, 1.7, 2.0]}, "seebeck_mass_in_electron_masses": {"300 K": [1.9, 1.9, 1.9, 1.3], "600 K": [1.7, 1.7, 1.7, 1.5], "900 K": [1.7, 1.7, 1.7, 1.7]}, "highest_power_factor_over_relaxation_time_1e10_W_per_m_K2_s": {"300 K": 8.4, "600 K": 17, "900 K": 26}, "doping_at_that_power_factor_per_cm3": {"300 K": 2e+20, "600 K": 3e+20, "900 K": 7e+20}, "seebeck_coefficient_at_that_power_factor_microvolt_per_K": {"300 K": -150, "600 K": -169, "900 K": -162}, "gap_of_these_bands_eV": 4.81}, "structure": {"cell": {"a": 5.464, "c": 5.695}, "sites": [["Zr", "1a", 0, 0, 0], ["P", "2d", "1/3", "2/3", 0.2771], ["O", "6i", 0.1796, 0.8204, 0.2067], ["F", "2d", "1/3", "2/3", 0.549]], "relaxed_in": "r²SCAN+rVV10", "starting_structure": "a calculated one from the Open Quantum Materials Database"}, "ground_state": {"method": "r²SCAN+rVV10", "program": "dft", "energy_above_hull_meV_per_atom": 0, "magnetic_order": "none"}, "notes_on_the_results": {"notes": ["The bands have a gap of 4.81 eV, against a gap of 4.81 eV without spin–orbit coupling.", "Within 0.3 eV of their bottom, the conduction bands have minima at Γ (one valley).", "The values without an axis are for grains of all orientations side by side. It can conduct under 5% as well along c as it does at best, so the coefficient there is of little use.", "The remaining notes are on the crystal's structure and ground state.", "The crystal's relaxation began in space group P-3 with 11 atoms in the primitive cell, and ended within 0.03 Å of the higher symmetry of space group P-3m1."]}, "run_times": {"this_property": ["r²SCAN single point, 2 runs (11 atoms): 8 s (72 k-points) and 17 s (324 k-points) on 4 vCPUs (AMD EPYC).", "r²SCAN single point with band energies, 2 runs (11 atoms, 72 k-points): 6 s (bands at 4 k-points) and 13 s (bands at 90 k-points) on 4 vCPUs (AMD EPYC).", "r²SCAN+SOC single point with band energies, 2 runs (11 atoms, 72 k-points): 9 s (bands at 64 k-points) and 11 s (bands at 58 k-points) on 16 vCPUs (Intel Xeon).", "BoltzTraP2, band interpolation and Boltzmann transport (11 atoms, 9 bands, 102 irreducible k-points): 4 s on 4 vCPUs (Intel Xeon).", "BoltzTraP2, band interpolation and search for valleys (11 atoms, 9 bands, 102 irreducible k-points): 2 s on 4 vCPUs (Intel Xeon).", "Together these used 8.7 vCPU-minutes."]}}